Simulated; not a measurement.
{"formula": "NaCd2ZnF8", "space_group": "Cmmm", "property": "band gap", "method": {"name": "HSE06, without phonons or spin–orbit coupling", "program": "dft", "known_error": "We have no test on such magnets, and in our tests on 44 magnetic insulators of 3d metals HSE06 missed the measured gap by 0.7 eV on average."}, "notes": ["Whether the gap is direct is judged in the zone of the magnetic cell, which is twice as large as the crystal's primitive cell and folds its bands.", "The remaining notes are on the crystal's structure and ground state.", "r²SCAN can choose the wrong magnetic order, or give one to a crystal that really has none."], "values": {"band_gap_eV": 0.93, "gap_type": "direct", "least_direct_gap_eV": 0.93, "sizes_of_the_largest_moments_within_atomic_spheres_μB": {"Zn": 0.26, "F": 0.16}}, "structure": {"cell": {"a": 6.96, "b": 7.072, "c": 6.774}, "sites": [["Na", "2a", 0, 0, 0], ["Cd", "4l", 0, 0.5, 0.2533], ["Zn", "2d", 0, 0, 0.5], ["F", "4i", 0, 0.3082, 0], ["F", "4j", 0, 0.2925, 0.5], ["F", "8o", 0.1846, 0, 0.2916]], "relaxed_in": "r²SCAN", "starting_structure": "a calculated one from the Alexandria database"}, "ground_state": {"method": "r²SCAN", "program": "dft", "energy_above_hull_meV_per_atom": 46, "band_gap_eV": 0.09, "magnetic_order": "antiferromagnetic"}, "run_times": {"this_property": ["HSE06 single point with band energies, 2 runs (24 atoms, 24 k-points, spin-polarised): 2.0 min (bands at 9 k-points) and 3.6 min (bands at 11 k-points) on 16 vCPUs (Intel Xeon)."]}}